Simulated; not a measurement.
{"formula": "LaCo2Si2", "space_group": "I4/mmm", "property": "relaxed structure and formation energy", "method": {"name": "r²SCAN", "program": "dft", "known_error": "On magnetic metals in our tests, it missed measured formation enthalpies by 0.08 eV per atom and volumes by 2% on average."}, "notes": ["A learned potential took the relaxation's first steps, and DFT finished it. No distortion of lower symmetry was looked for, except any that an order of spins or orbitals brings, so the crystal may be unstable against one.", "The hull is built from a list of measured and predicted phases of these elements, in the same method. Most of those were relaxed by a learned potential and then loosely by DFT, which in a few left the potential's cell as it was.", "In our tests the cohesive energies of 22 transition metals missed by 0.4 eV per atom on average, and a compound carries its elements' errors in proportion.", "The states at the Fermi level are averaged over about 0.1 eV.", "The formation energy is relative to double hcp La, ferromagnetic fcc Co (lower in r²SCAN than its usual form) and diamond Si.", "Our list of phases has no other structure of this formula, so none was compared.", "r²SCAN puts the magnetic metals Cr, Fe and Co too low in energy beside many of their compounds, so one that has been made can seem unstable, most of all where that element is among its competing phases. In our tests, the formation energies of CoSb, Co₂P, Zr₂Co, HfCo₂, FeGe, FeSi and Cr₃Si lay about 0.1 to 0.2 eV per atom above measured ones, but those of Pt's alloys with Cr or Fe (CrPt₃, FePt, FePt₃ and Fe₃Pt) lay about as far below.", "r²SCAN can give a metal moments that are too large, or that the real one lacks, and can choose the wrong order."], "caution": "Some of these results are doubtful; see the notes after them.", "structure": {"cell": {"a": 4.012, "c": 10.074}, "sites": [["La", "2a", 0, 0, 0], ["Co", "4d", 0, 0.5, 0.25], ["Si", "4e", 0, 0, 0.3579]], "relaxed_in": "r²SCAN", "before_relaxation": {"source": "a calculated one from the Materials Project", "space_group": "I4/mmm", "cell": {"a": 4.03, "c": 9.961}, "sites": [["La", "2a", 0, 0, 0], ["Co", "4d", 0, 0.5, 0.25], ["Si", "4e", 0, 0, 0.3563]]}}, "values": {"formation_energy_eV_per_atom": -0.653, "energy_above_hull_meV_per_atom": 0, "cohesive_energy_eV_per_atom": 5.2, "band_gap_eV": 0.0, "states_at_fermi_level_per_eV_per_atom": 0.58, "unenhanced_sommerfeld_coefficient_mJ_per_K2_per_mol_of_atoms": 1.37, "density_g_per_cm3": 6.41, "volume_Å3_per_atom": 16.21, "magnetic_order": "antiferromagnetic", "kind_of_order_is_decided_in_this_method": true, "net_moment_μB_per_formula_unit": 0.0, "dimensions_of_bonding": 3, "is_polar": false, "nearest_neighbours_Å": {"Co–Si": 2.28, "La–Si": 3.18}, "neighbours": {"La": "8 Si at 3.18 Å, 8 Co at 3.22 Å and 4 La at 4.01 Å [2 more Si at 3.61 Å]", "Co": "4 Si at 2.28 Å, 4 Co at 2.84 Å and 4 La at 3.22 Å", "Si": "4 Co at 2.28 Å, 1 Si at 2.86 Å and 4 La at 3.18 Å [1 more La at 3.61 Å]"}, "lowest_mixture_of_other_formulas": [{"formula": "LaCo3Si2", "space_group": "Imma", "share_of_atoms": 0.6, "formation_energy_eV_per_atom": -0.507, "structure_is_by_analogy": true}, {"formula": "LaCoSi2", "space_group": "R-3m", "share_of_atoms": 0.4, "formation_energy_eV_per_atom": -0.705, "structure_is_from": "Alexandria"}], "energy_above_that_mixture_meV_per_atom": -67}, "measured": ["Measured at an unlisted temperature: a = 4.018 Å and c = 10.080 Å (Rossi et al., Journal of the Less-Common Metals 58, 203, 1978; COD 1521864). The relaxed volume is 0.4% smaller. Only the cell is compared, since that entry's coordinates are uncertain.", "Measurements find no magnetic order, at a low temperature (quoted by Mizoguchi et al., arXiv:1103.0597, 2011).", "Measured: volume 16.27 Å³/atom (diffraction)."], "notes_on_the_results": {"notes": ["The relaxed crystal is itself among the listed phases, one from the Materials Project, and the Materials Project or the COD lists a sample in its space group.", "In its magnetic order, a distortion strains the crystal by up to 1.2%, which is averaged out in the structure that is given."]}, "run_times": {"relaxation_and_ground_state": ["The learned potential PET-OMat, first guess at the structure, which DFT may not use (5 atoms): 5 s on 4 vCPUs (AMD EPYC).", "r²SCAN single point, 20 runs: from 2 s (5 atoms, 392 k-points, light settings) to 1.8 min (10 atoms, 560 k-points, spin-polarised) on 4 vCPUs, summing to 7.7 min.", "r²SCAN single point, 2 runs (10 atoms, 288 k-points, spin-polarised, light settings): 15 s each on 16 vCPUs (AMD EPYC).", "r²SCAN relaxation, 3 runs (spin-polarised): from 2.9 min (5 atoms, 512 k-points, 10 steps) to 8.1 min (10 atoms, 256 k-points, 7 steps) on 4 vCPUs, summing to 14 min.", "r²SCAN single point with band energies (10 atoms, 560 k-points, bands at 252 k-points, spin-polarised): 9 s on one H100 GPU.", "Together these used 96 vCPU-minutes and 9 s of an H100."]}}